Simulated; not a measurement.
{"formula": "NaCeMnS3", "space_group": "Pnma", "property": "magnetic ground state among collinear orders", "method": {"name": "r²SCAN", "program": "dft", "known_error": "On compounds of Ce, Yb and the actinides in our tests, it told rightly whether a magnet has a net moment or is an antiferromagnet in 29 of 41, and gave moments to 30 of 43 that have no magnetic order."}, "notes": ["The moments are spins alone, and a site's is that within a sphere whose radius is about 0.4 of its atom's shortest bond.", "A label such as S3 counts that element's sites, in the structure's order.", "r²SCAN leaves the 4f electron of trivalent Ce at the Fermi level, which can make an insulator a metal. A partly filled 4f shell has several states in r²SCAN, and a calculation can end in one that is up to 0.1 eV per atom above the lowest.", "The moment on Ce is the spin alone, without the orbital moment, which opposes the spin and is usually larger."], "caution": "Some of these results are doubtful; see the notes after them.", "values": {"magnetic_order": "antiferromagnetic", "kind_of_order_is_decided_in_this_method": true, "net_moment_μB_per_formula_unit": 0.0, "site_moments_μB": {"Ce": [1.0, -1.0], "Mn": [3.97, -3.97], "S3": [0.04, -0.04]}, "list_of_orders": [{"order": "the ground state's order (spins opposed in all of the Mn–Mn pairs at 4.16 Å, all at 5.83 Å, all of the Ce–Ce pairs at 6.00 Å and none of the Ce–Mn pairs at 5.14 Å)", "energy_meV_per_magnetic_atom": -76}, {"order": "spins opposed in all of the Mn–Mn pairs at 4.16 Å, all at 5.83 Å, all of the Ce–Ce pairs at 6.00 Å and all of the Ce–Mn pairs at 5.14 Å", "energy_meV_per_magnetic_atom": -75}, {"order": "spins opposed in all of the Mn–Mn pairs at 4.16 Å, none at 5.83 Å, none of the Ce–Ce pairs at 6.00 Å and none of the Ce–Mn pairs at 5.14 Å", "energy_meV_per_magnetic_atom": -74}, {"order": "Ce opposed to Mn (spins opposed in none of the Mn–Mn pairs at 4.16 Å, none at 5.83 Å, none of the Ce–Ce pairs at 6.00 Å and all of the Ce–Mn pairs at 5.14 Å)", "energy_meV_per_magnetic_atom": -29}, {"order": "parallel spins", "energy_meV_per_magnetic_atom": 0}]}, "structure": {"cell": {"a": 11.492, "b": 4.135, "c": 11.542}, "sites": [["Na", "4c", 0.1462, 0.25, 0.0115], ["Ce", "4c", 0.0182, 0.25, 0.6774], ["Mn", "4c", 0.2429, 0.25, 0.2882], ["S", "4c", 0.1073, 0.25, 0.4395], ["S", "4c", 0.2861, 0.25, 0.6884], ["S", "4c", 0.4385, 0.25, 0.3477]], "relaxed_in": "r²SCAN", "starting_structure": "a calculated one from the Open Quantum Materials Database"}, "ground_state": {"method": "r²SCAN", "program": "dft", "energy_above_hull_meV_per_atom": 34}, "notes_on_the_results": {"notes": ["By their coarse meshes of k-points, the list's energies can be several meV off.", "Mn spins are opposed in all of the Mn–Mn pairs at 4.14 Å and in all at 5.81 Å. Ce spins are opposed in all of the Ce–Ce pairs at 4.14 Å and in half at 4.61 Å.", "This is the lowest state found from 52 collinear starts. The list's distances and energies, per Ce or Mn atom, are from rougher runs with fewer k-points, on the structure relaxed from parallel spins. With the two compared states relaxed and with the full k-points, this state lies 81 meV per Ce or Mn atom below parallel spins. The list leaves out further states, from −74 up.", "Beside the open 4f shell of trivalent Ce, the gap in r²SCAN usually opens at the 4f levels, and one of this size was typically a third of HSE06's in our tests."]}}